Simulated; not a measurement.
{"formula": "Bi2ScAlO6", "space_group": "P2_1/c", "property": "Seebeck coefficient against doping and temperature", "of": {"carriers": "holes"}, "method": {"name": "Boltzmann equation at a constant relaxation time, on HSE06's bands with spin–orbit coupling, as our own script fitted them to its levels and r²SCAN's", "program": "The DFT code and BoltzTraP2 26.3.1", "known_error": "In our only tests with gaps over 1 eV in r²SCAN, on three oxides and TiCoSb, whose gaps reach 2.2 eV, it fell short of all 14 measured coefficients, typically by a third."}, "notes": ["BoltzTraP2 interpolated the bands from 354 k-points that symmetry leaves distinct, and misses further points near the edges by about 2 meV.", "Each mass is that of one parabolic band with as many holes and the same conductivity or Seebeck coefficient.", "The values without an axis are for grains of all orientations side by side. In so low a symmetry the axes are the conductivity's principal ones, which are found anew at each doping and temperature.", "While one sign of carrier conducts, the coefficient depends on how the relaxation time changes with energy, and not on its length. The second set of values has scattering in proportion to the density of states, which in doped crystals missed measurements by more, nearly always falling short, and sometimes had the wrong sign.", "The highest power factor is sought among the dopings of 10¹⁷ to 10²¹ per cm³ that give the coefficient the carriers' own sign, and leave the Fermi level within 0.5 eV of the gap.", "Doping only moves the Fermi level in the static crystal's bands, which is crude at 10²¹ per cm³. Phonon drag and polarons are left out, and whether the crystal can be so doped or so heated isn't calculated.", "The remaining notes are on the crystal's structure and ground state.", "With spin–orbit coupling a gap in r²SCAN is usually too narrow, so it needn't be nearer the real one than the gap without."], "values": {"net_doping_per_cm3": [1e+18, 1e+19, 1e+20, 1e+21], "seebeck_coefficient_microvolt_per_K": {"300 K": [597, 399, 209, 71], "600 K": [692, 494, 299, 127], "900 K": [744, 546, 349, 163]}, "seebeck_coefficient_with_scattering_by_density_of_states_microvolt_per_K": {"300 K": [538, 342, 157, 30], "600 K": [628, 430, 236, 72], "900 K": [681, 483, 287, 107]}, "seebeck_coefficient_by_axis_microvolt_per_K": {"best conducting": {"300 K": [597, 400, 210, 73], "600 K": [696, 498, 303, 133], "900 K": [750, 552, 355, 170]}, "second": {"300 K": [598, 400, 208, 74], "600 K": [692, 494, 299, 130], "900 K": [744, 546, 349, 162]}, "third": {"300 K": [595, 397, 209, 63], "600 K": [682, 484, 288, 107], "900 K": [726, 528, 331, 141]}}, "conductivity_over_relaxation_time_1e18_per_ohm_m_s": {"300 K": [0.023, 0.23, 2.3, 19], "600 K": [0.02, 0.2, 2.0, 18], "900 K": [0.018, 0.18, 1.7, 16]}, "conductivity_over_relaxation_time_by_axis_1e18_per_ohm_m_s": {"best conducting": {"300 K": [0.038, 0.37, 3.7, 32], "600 K": [0.034, 0.34, 3.3, 30], "900 K": [0.03, 0.3, 2.9, 27]}, "second": {"300 K": [0.017, 0.17, 1.7, 14], "600 K": [0.015, 0.15, 1.5, 13], "900 K": [0.013, 0.13, 1.3, 12]}, "third": {"300 K": [0.014, 0.14, 1.4, 12], "600 K": [0.012, 0.12, 1.2, 9.9], "900 K": [0.0099, 0.099, 0.97, 8.2]}}, "fermi_level_below_the_valence_band_top_eV": {"300 K": [-0.11, -0.05, 0.02, 0.14], "600 K": [-0.29, -0.17, -0.04, 0.12], "900 K": [-0.49, -0.31, -0.13, 0.09]}, "conductivity_mass_in_electron_masses": {"300 K": [1.2, 1.2, 1.2, 1.5], "600 K": [1.4, 1.4, 1.4, 1.6], "900 K": [1.6, 1.6, 1.6, 1.8]}, "seebeck_mass_in_electron_masses": {"300 K": [2.2, 2.2, 2.2, 2.4], "600 K": [2.3, 2.3, 2.3, 2.4], "900 K": [2.3, 2.3, 2.3, 2.3]}, "highest_power_factor_over_relaxation_time_1e10_W_per_m_K2_s": {"300 K": 11, "600 K": 29, "900 K": 42}, "doping_at_that_power_factor_per_cm3": {"300 K": 3e+20, "600 K": 7e+20, "900 K": 9e+20}, "seebeck_coefficient_at_that_power_factor_microvolt_per_K": {"300 K": 137, "600 K": 147, "900 K": 169}, "gap_of_these_bands_eV": 3.14}, "structure": {"cell": {"a": 5.446, "b": 5.612, "c": 9.506, "beta": 124.83}, "sites": [["Bi", "4e", 0.2433, 0.0428, 0.7508], ["Sc", "2a", 0, 0, 0], ["Al", "2d", 0.5, 0, 0.5], ["O", "4e", 0.1676, 0.1923, 0.4555], ["O", "4e", 0.2693, 0.7126, 0.456], ["O", "4e", 0.3513, 0.0238, 0.2615]], "relaxed_in": "r²SCAN", "starting_structure": "a calculated one from the Alexandria database"}, "ground_state": {"method": "r²SCAN", "program": "dft", "energy_above_hull_meV_per_atom": 65, "magnetic_order": "none"}, "notes_on_the_results": {"notes": ["The bands are r²SCAN's, corrected by a fit to HSE06's own levels at 38 k-points. Near the edges the fit misses a point that is left out of it by about 2 meV, on average.", "The bands have a gap of 3.14 eV, against a gap of 2.53 eV in r²SCAN with spin–orbit coupling.", "Within 0.3 eV of their top, the valence bands have maxima at a point near k = (0, 0.35, 0) (2 valleys). Here k is in the reciprocal axes of the conventional cell. Valleys with a barrier of under 15 meV between them count as one.", "The remaining notes are on the crystal's structure and ground state.", "Without spin–orbit coupling, a wide gap in r²SCAN of an oxide of Bi is typically within about 10% of the measured edge of absorption."]}, "run_times": {"this_property": ["r²SCAN+SOC single point with band energies, 8 runs (20 atoms, 36 k-points): from 14 s (bands at 9 k-points) to 44 s (bands at 66 k-points) on 16 vCPUs, summing to 4.0 min.", "Gaussian-process model of a hybrid's correction to the bands, 3 runs: 1 to 2 s each on 4 vCPUs (Intel Xeon), summing to 4 s.", "HSE06+SOC single point with band energies, 3 runs (20 atoms, 18 k-points, light settings): from 1.7 min to 2.5 min (both of those: bands at 9 k-points) on 16 vCPUs (Intel Xeon), summing to 6.4 min.", "BoltzTraP2, band interpolation and Boltzmann transport (20 atoms, 8 bands, 354 irreducible k-points): 5 s on 4 vCPUs (Intel Xeon).", "BoltzTraP2, band interpolation and search for valleys (20 atoms, 8 bands, 354 irreducible k-points): 3 s on 4 vCPUs (Intel Xeon).", "Together these used 2.8 vCPU-hours."]}}